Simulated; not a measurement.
{"formula": "Y4CSb2", "space_group": "I4/mmm", "property": "relaxed structure and formation energy", "method": {"name": "r²SCAN+rVV10", "program": "dft", "known_error": "On compounds with a large volume per atom in our tests, it missed measured formation enthalpies by 0.06 eV per atom and volumes by 1.7% on average. Its competing phases and elements may have used any of our builds. Put on one zero, their energies agreed within 0.13 meV per atom in nine of ten, but about one magnetic run in fifty ended in another state."}, "notes": ["A learned potential took the relaxation's first steps, and DFT finished it. No distortion of lower symmetry was looked for, except any that an order of spins or orbitals brings, so the crystal may be unstable against one.", "The values with spin–orbit coupling rest on a further run, with no atom moved and the spins started along c. All the others leave it out.", "The hull is built from a list of measured and predicted phases of these elements, in the same method. Most of those were relaxed by a learned potential and then loosely by DFT, which in a few left the potential's cell as it was.", "In our tests the cohesive energies of 22 transition metals missed by 0.4 eV per atom on average, and a compound carries its elements' errors in proportion.", "The states at the Fermi level are averaged over about 0.1 eV.", "A label such as Y1 counts that element's sites, in the structure's order.", "Our list of phases has no other structure of this formula, so none was compared."], "caution": "Some of these results are doubtful; see the notes after them.", "values": {"formation_energy_eV_per_atom": -0.981, "energy_above_hull_meV_per_atom": 30, "cohesive_energy_eV_per_atom": 5.36, "band_gap_eV": 0.0, "states_at_fermi_level_per_eV_per_atom": 0.71, "unenhanced_sommerfeld_coefficient_mJ_per_K2_per_mol_of_atoms": 1.67, "density_g_per_cm3": 5.71, "volume_Å3_per_atom": 25.4, "magnetic_order": "ferromagnetic", "kind_of_order_is_decided_in_this_method": false, "net_moment_μB_per_formula_unit": 1.03, "formation_energy_with_spin_orbit_eV_per_atom": -0.98, "band_gap_with_spin_orbit_eV": 0.0, "states_at_fermi_level_with_spin_orbit_per_eV_per_atom": 0.71, "dimensions_of_bonding": 3, "is_polar": false, "nearest_neighbours_Å": {"Y–C": 2.38, "Y–Sb": 3.12}, "neighbours": {"Y1": "2 C at 2.38 Å (180° apart), 4 Sb at 3.26 Å and 8 Y (4 at 3.36 and 4 at 3.46 Å)", "Y2": "1 C at 2.51 Å, 5 Sb (1 at 3.12 and 4 at 3.37 Å) and 4 Y at 3.46 Å", "C": "6 Y (4 at 2.38 and 2 at 2.51 Å) [CY₆ octahedron]", "Sb": "9 Y (1 at 3.12, 4 at 3.26 and 4 at 3.37 Å)"}, "lowest_mixture_of_other_formulas": [{"formula": "Y3CSb", "space_group": "Cmcm", "share_of_atoms": 0.714, "formation_energy_eV_per_atom": -0.853, "structure_is_from": "OQMD"}, {"formula": "YSb", "space_group": "Fm-3m", "share_of_atoms": 0.286, "formation_energy_eV_per_atom": -1.405, "structure_is_from": "the Materials Project"}], "energy_above_that_mixture_meV_per_atom": 30}, "structure": {"cell": {"a": 4.754, "c": 15.73}, "sites": [["Y", "4c", 0, 0.5, 0], ["Y", "4e", 0, 0, 0.1596], ["C", "2a", 0, 0, 0], ["Sb", "4e", 0, 0, 0.3582]], "relaxed_in": "r²SCAN+rVV10", "before_relaxation": {"source": "a calculated one from the Alexandria database", "space_group": "I4/mmm", "cell": {"a": 4.794, "c": 15.788}, "sites": [["Y", "4c", 0, 0.5, 0], ["Y", "4e", 0, 0, 0.1582], ["C", "2a", 0, 0, 0], ["Sb", "4e", 0, 0, 0.3577]]}}, "notes_on_the_results": {"notes": ["The formation energy is relative to hcp Y (ferromagnetic in r²SCAN+rVV10, unlike the real metal; the moments lower that metal by about 40 meV per Y atom), graphite and rhombohedral Sb.", "The relaxed crystal is itself among the listed phases, one from Alexandria.", "The magnetic order is undecided, since the lowest states are too close to rank with confidence. DFT often gives a metal weak moments that the real one lacks, so this one's may not be real."]}, "run_times": {"relaxation_and_ground_state": ["The learned potential PET-MAD, first guess at the structure, which DFT may not use (7 atoms): 8 s on 4 vCPUs (AMD EPYC).", "r²SCAN+rVV10 single point, 8 runs (7 atoms): from 9 s (243 k-points, light settings) to 94 s (243 k-points, spin-polarised, light settings) on 4 vCPUs (Intel Xeon), summing to 3.2 min.", "r²SCAN+rVV10 single point, 4 runs (spin-polarised): from 8 s to 22 s (both of those: 14 atoms, 128 k-points, light settings) on 16 vCPUs, summing to 52 s.", "r²SCAN+rVV10 relaxation, 2 runs (7 atoms, 4 steps): 11 s (243 k-points, spin-polarised) and 12 s (512 k-points) on 16 vCPUs (Intel Xeon).", "r²SCAN+rVV10 single point with band energies (7 atoms, 512 k-points, bands at 128 k-points, spin-polarised): 14 s on 16 vCPUs (Intel Xeon).", "r²SCAN+rVV10 single point with density of states (7 atoms, 147 k-points, 1,176-point k-mesh for the density of states, spin-polarised): 12 s on 16 vCPUs (Intel Xeon).", "r²SCAN+rVV10+SOC single point with density of states (7 atoms, 147 k-points, 1,176-point k-mesh for the density of states): 12 s on 16 vCPUs (AMD EPYC).", "Together these used 44 vCPU-minutes."]}}